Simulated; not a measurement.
{"formula": "LaZrNi10", "space_group": "Pmmm", "property": "Bader charges", "method": {"name": "r²SCAN, with Bader's analysis of the density", "program": "our DFT code", "known_error": "In our tests on over 100 crystals, our DFT code's and VASP's mean charges of an element differed by 0.01 e in the median, and by about 0.3 e at most, in perchlorates, where our DFT code's match a calculation with all the electrons."}, "notes": ["Sites are numbered by element in the order of the structure's list, and are given only where an element's atoms differ by 0.05 e or more.", "A Bader charge is not an oxidation state: in a salt it's usually smaller, and in an alloy it also counts how the atoms share the space.", "Our own script averages the atoms' charges, and gives any maximum of the density on a bond between two like atoms of a non-metal or metalloid to those atoms.", "Electrons between the atoms, as in an electride, count as an atom's unless the density has a maximum there.", "The remaining notes are on the crystal's structure and ground state.", "r²SCAN can give a metal moments that are too large, or that the real one lacks, and can choose the wrong order."], "structure": {"cell": {"a": 3.927, "b": 4.816, "c": 8.4}, "sites": [["La", "1a", 0, 0, 0], ["Zr", "1g", 0, 0.5, 0.5], ["Ni", "1d", 0.5, 0, 0.5], ["Ni", "1f", 0.5, 0.5, 0], ["Ni", "2q", 0, 0, 0.3429], ["Ni", "2r", 0, 0.5, 0.1809], ["Ni", "4v", 0.5, 0.2569, 0.2623]], "relaxed_in": "r²SCAN", "starting_structure": "a calculated one from the Alexandria database"}, "values": {"mean_charges_e": {"La": 1.43, "Zr": 1.77, "Ni": -0.32}, "charges_of_unlike_sites_e": {"Ni1": -0.29, "Ni2": -0.32, "Ni3": -0.35, "Ni4": -0.34, "Ni5": -0.31}, "mean_basin_volumes_Å3": {"La": 19.1, "Zr": 13.6, "Ni": 12.6}}, "ground_state": {"method": "r²SCAN", "program": "our DFT code", "energy_above_hull_meV_per_atom": 20, "magnetic_order": "ferromagnetic"}, "run_times": {"this_property": ["Our DFT code, r²SCAN single point with Bader charges (12 atoms, 600 k-points, spin-polarised): 69 s on 16 vCPUs (AMD EPYC)."]}}